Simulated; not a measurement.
{"series": "Guests in place of Al at the coincidence interface of NiAl(110) with Si-terminated 3C-SiC(111)", "what_changes": "the guest", "about": "These values are gathered from the members' own records, and the series may have further members that aren't given here. A pair of members is compared in the methods that have both. The methods disagree on it if two put it in opposite orders, each by more than any stated margin, and it's otherwise too close to tell if one is within that margin. Signs are counted likewise. A percentage is null where the mean size is within the margin. Agreement between methods doesn't show that they're right.", "quantities": [{"quantity": "segregation energy, in eV: the guest's lowest form at the interface less its lowest in the bulk, so negative where it's bound", "methods_and_checks": [{"for": ["Si in place of Al", "P in place of Al", "S in place of Al", "Cl in place of Al", "Ti in place of Al", "Ni in place of Al", "Cu in place of Al", "Ru in place of Al"], "about": "r²SCAN relaxations, from a learned potential's search, with the other methods as single points on those structures, scaled to their own lattices. They're at 0 K, with one guest in a small periodic cell. A guest is kept to its named sort of site, in the bulk too, though it may prefer another. In our tests on 6 cases at interfaces, twice the area moved the lowest segregation energy by 0.04 eV on average (8% of the mean size, and at most 0.11 eV), and the change in the work of separation by 0.07 eV on average (8% of the mean size, and at most 0.18 eV). Harder searches on other potentials found a form over 0.05 eV lower, in the bulk or at the interface, in none of 20 random cases, and on the faces in 4 of 20. None of those tests had a compound wire or SiO2. Too few measurements could be compared to pass or fail our segregation energies at interfaces. Against the only one, a loosely measured enthalpy at Al's interface with Al₂O₃, r²SCAN bound the guest too weakly, by 57% of the measured size."}, {"for": ["Mn in place of Al", "Co in place of Al"], "about": "r²SCAN relaxations, from a learned potential's search, with the other methods as single points on those structures, scaled to their own lattices. They're at 0 K, with one guest in a small periodic cell. A guest is kept to its named sort of site, in the bulk too, though it may prefer another. In our tests on 6 cases at interfaces, twice the area moved the lowest segregation energy by 0.04 eV on average (8% of the mean size, and at most 0.11 eV), and the change in the work of separation by 0.07 eV on average (8% of the mean size, and at most 0.18 eV). Harder searches on other potentials found a form over 0.05 eV lower, in the bulk or at the interface, in none of 20 random cases, and on the faces in 4 of 20. None of those tests had a compound wire or SiO2. Too few measurements could be compared to pass or fail our segregation energies at interfaces. Against the only one, a loosely measured enthalpy at Al's interface with Al₂O₃, r²SCAN bound the guest too weakly, by 57% of the measured size."}], "members": [{"member": "Si in place of Al", "r²SCAN": -0.55, "PBEsol": -0.46, "RPBE": -0.46}, {"member": "P in place of Al", "r²SCAN": -1.26, "PBEsol": -1.04, "RPBE": -1.05}, {"member": "S in place of Al", "r²SCAN": -2.02, "PBEsol": -1.6, "RPBE": -1.72}, {"member": "Cl in place of Al", "r²SCAN": -2.84, "PBEsol": -2.41, "RPBE": -2.51}, {"member": "Ti in place of Al", "r²SCAN": -0.49, "PBEsol": -0.45, "RPBE": -0.4}, {"member": "Mn in place of Al", "r²SCAN": -0.25, "PBEsol": -0.14, "RPBE": -0.17}, {"member": "Co in place of Al", "r²SCAN": -0.3, "PBEsol": -0.33, "RPBE": -0.34}, {"member": "Ni in place of Al", "r²SCAN": -0.39, "PBEsol": -0.36, "RPBE": -0.33}, {"member": "Cu in place of Al", "r²SCAN": -0.29, "PBEsol": -0.26, "RPBE": -0.24}, {"member": "Ru in place of Al", "r²SCAN": -0.82, "PBEsol": -0.78, "RPBE": -0.6}], "agreement": {"margin": 0.05, "PBEsol against r²SCAN": {"on_each_member's_sign": {"agree": 10, "disagree": 0}, "on_each_pair's_order": {"agree": 40, "disagree": 0, "too_close_to_tell": 5}, "mean_difference": 0.138, "mean_absolute_difference_as_percent_of_the_mean_size": 15.6, "mean_absolute_difference_in_changes_between_members_as_percent_of_their_mean_size": 19.4}, "RPBE against r²SCAN": {"on_each_member's_sign": {"agree": 10, "disagree": 0}, "on_each_pair's_order": {"agree": 41, "disagree": 0, "too_close_to_tell": 4}, "mean_difference": 0.139, "mean_absolute_difference_as_percent_of_the_mean_size": 16.0, "mean_absolute_difference_in_changes_between_members_as_percent_of_their_mean_size": 15.1}}}, {"quantity": "change in the ideal work of separation, in eV for each guest, when the interface is parted into two free faces, with the guest on the face of the wire", "methods_and_checks": [{"for": ["Si in place of Al", "P in place of Al", "S in place of Al", "Cl in place of Al", "Ti in place of Al", "Ni in place of Al", "Cu in place of Al", "Ru in place of Al"], "about": "r²SCAN relaxations, from a learned potential's search, with the other methods as single points on those structures, scaled to their own lattices. They're at 0 K, with one guest in a small periodic cell. A guest is kept to its named sort of site, in the bulk too, though it may prefer another. In our tests on 6 cases at interfaces, twice the area moved the lowest segregation energy by 0.04 eV on average (8% of the mean size, and at most 0.11 eV), and the change in the work of separation by 0.07 eV on average (8% of the mean size, and at most 0.18 eV). Harder searches on other potentials found a form over 0.05 eV lower, in the bulk or at the interface, in none of 20 random cases, and on the faces in 4 of 20. None of those tests had a compound wire or SiO2. This sort missed its lab check, of the sign of a guest's effect on adhesion. With the guest in the lowest form that counted on either face, r²SCAN (in some cases r²SCAN+rVV10) had the right sign in 12 of 13 cases where it lowers a measured adhesion, and in 6 of 11 where it raises one (3 of 11 before we found values on oxides' faces unsound, and stopped counting them). With the guest kept on the wire's face those were 9 of 13 and 9 of 11. Most of the measurements are loose, and a bare face can be far more reactive than a real one."}, {"for": ["Mn in place of Al", "Co in place of Al"], "about": "r²SCAN relaxations, from a learned potential's search, with the other methods as single points on those structures, scaled to their own lattices. They're at 0 K, with one guest in a small periodic cell. A guest is kept to its named sort of site, in the bulk too, though it may prefer another. In our tests on 6 cases at interfaces, twice the area moved the lowest segregation energy by 0.04 eV on average (8% of the mean size, and at most 0.11 eV), and the change in the work of separation by 0.07 eV on average (8% of the mean size, and at most 0.18 eV). Harder searches on other potentials found a form over 0.05 eV lower, in the bulk or at the interface, in none of 20 random cases, and on the faces in 4 of 20. None of those tests had a compound wire or SiO2. This sort missed its lab check, of the sign of a guest's effect on adhesion. With the guest in the lowest form that counted on either face, r²SCAN (in some cases r²SCAN+rVV10) had the right sign in 12 of 13 cases where it lowers a measured adhesion, and in 6 of 11 where it raises one (3 of 11 before we found values on oxides' faces unsound, and stopped counting them). With the guest kept on the wire's face those were 9 of 13 and 9 of 11. Most of the measurements are loose, and a bare face can be far more reactive than a real one."}], "members": [{"member": "Si in place of Al", "note": "In r²SCAN, PBEsol and RPBE, on the faces, the cell without the guest is magnetic, and the guest can change its moments. ", "r²SCAN": 0.24, "PBEsol": 0.22, "RPBE": 0.15}, {"member": "P in place of Al", "note": "In r²SCAN, PBEsol and RPBE, on the faces, the cell without the guest is magnetic, and the guest can change its moments. ", "r²SCAN": 0.14, "PBEsol": 0.09, "RPBE": 0.0}, {"member": "S in place of Al", "note": "In r²SCAN, PBEsol and RPBE, on the faces, the cell without the guest is magnetic, and the guest can change its moments. ", "r²SCAN": -0.15, "PBEsol": -0.01, "RPBE": -0.25}, {"member": "Cl in place of Al", "note": "In r²SCAN, PBEsol and RPBE, on the faces, the cell without the guest is magnetic, and the guest can change its moments. ", "r²SCAN": -1.28, "PBEsol": -1.11, "RPBE": -1.37}, {"member": "Ti in place of Al", "note": "In r²SCAN, PBEsol and RPBE, on the faces, the cell without the guest is magnetic, and the guest can change its moments. ", "r²SCAN": 0.25, "PBEsol": 0.22, "RPBE": 0.19}, {"member": "Mn in place of Al", "r²SCAN": 0.24, "PBEsol": 0.09, "RPBE": 0.14}, {"member": "Co in place of Al", "r²SCAN": 0.27, "PBEsol": 0.25, "RPBE": 0.28}, {"member": "Ni in place of Al", "note": "In r²SCAN, PBEsol and RPBE, on the faces, the cell without the guest is magnetic, and the guest can change its moments. ", "r²SCAN": 0.37, "PBEsol": 0.35, "RPBE": 0.33}, {"member": "Cu in place of Al", "note": "In r²SCAN, PBEsol and RPBE, on the faces, the cell without the guest is magnetic, and the guest can change its moments. ", "r²SCAN": 0.39, "PBEsol": 0.36, "RPBE": 0.35}, {"member": "Ru in place of Al", "note": "In r²SCAN, PBEsol and RPBE, on the faces, the cell without the guest is magnetic, and the guest can change its moments. ", "r²SCAN": 0.64, "PBEsol": 0.61, "RPBE": 0.44}], "agreement": {"margin": 0.05, "PBEsol against r²SCAN": {"on_each_member's_sign": {"agree": 9, "disagree": 0, "too_close_to_tell": 1}, "on_each_pair's_order": {"agree": 37, "disagree": 0, "too_close_to_tell": 8}, "mean_difference": -0.004, "mean_absolute_difference_as_percent_of_the_mean_size": 16.6, "mean_absolute_difference_in_changes_between_members_as_percent_of_their_mean_size": 19.3}, "RPBE against r²SCAN": {"on_each_member's_sign": {"agree": 9, "disagree": 0, "too_close_to_tell": 1}, "on_each_pair's_order": {"agree": 37, "disagree": 0, "too_close_to_tell": 8}, "mean_difference": -0.085, "mean_absolute_difference_as_percent_of_the_mean_size": 21.9, "mean_absolute_difference_in_changes_between_members_as_percent_of_their_mean_size": 13.5}}}, {"quantity": "change in the ideal work of separation, in eV for each guest, when the interface is parted into two free faces, with the guest on the face of the other material", "methods_and_checks": [{"for": ["Si in place of Al", "P in place of Al", "S in place of Al", "Cl in place of Al", "Ti in place of Al", "Ni in place of Al", "Cu in place of Al", "Ru in place of Al"], "about": "r²SCAN relaxations, from a learned potential's search, with the other methods as single points on those structures, scaled to their own lattices. They're at 0 K, with one guest in a small periodic cell. A guest is kept to its named sort of site, in the bulk too, though it may prefer another. In our tests on 6 cases at interfaces, twice the area moved the lowest segregation energy by 0.04 eV on average (8% of the mean size, and at most 0.11 eV), and the change in the work of separation by 0.07 eV on average (8% of the mean size, and at most 0.18 eV). Harder searches on other potentials found a form over 0.05 eV lower, in the bulk or at the interface, in none of 20 random cases, and on the faces in 4 of 20. None of those tests had a compound wire or SiO2. This sort missed its lab check, of the sign of a guest's effect on adhesion. With the guest in the lowest form that counted on either face, r²SCAN (in some cases r²SCAN+rVV10) had the right sign in 12 of 13 cases where it lowers a measured adhesion, and in 6 of 11 where it raises one (3 of 11 before we found values on oxides' faces unsound, and stopped counting them). With the guest kept on the wire's face those were 9 of 13 and 9 of 11. Most of the measurements are loose, and a bare face can be far more reactive than a real one."}, {"for": ["Mn in place of Al", "Co in place of Al"], "about": "r²SCAN relaxations, from a learned potential's search, with the other methods as single points on those structures, scaled to their own lattices. They're at 0 K, with one guest in a small periodic cell. A guest is kept to its named sort of site, in the bulk too, though it may prefer another. In our tests on 6 cases at interfaces, twice the area moved the lowest segregation energy by 0.04 eV on average (8% of the mean size, and at most 0.11 eV), and the change in the work of separation by 0.07 eV on average (8% of the mean size, and at most 0.18 eV). Harder searches on other potentials found a form over 0.05 eV lower, in the bulk or at the interface, in none of 20 random cases, and on the faces in 4 of 20. None of those tests had a compound wire or SiO2. This sort missed its lab check, of the sign of a guest's effect on adhesion. With the guest in the lowest form that counted on either face, r²SCAN (in some cases r²SCAN+rVV10) had the right sign in 12 of 13 cases where it lowers a measured adhesion, and in 6 of 11 where it raises one (3 of 11 before we found values on oxides' faces unsound, and stopped counting them). With the guest kept on the wire's face those were 9 of 13 and 9 of 11. Most of the measurements are loose, and a bare face can be far more reactive than a real one."}], "members": [{"member": "Si in place of Al", "note": "In r²SCAN, PBEsol and RPBE, on the faces, the cell without the guest is magnetic, and the guest can change its moments. ", "r²SCAN": 1.7, "PBEsol": 1.47, "RPBE": 1.05}, {"member": "P in place of Al", "note": "In r²SCAN, PBEsol and RPBE, on the faces, the cell without the guest is magnetic, and the guest can change its moments. ", "r²SCAN": 0.64, "PBEsol": 0.49, "RPBE": -0.07}, {"member": "S in place of Al", "note": "In r²SCAN, PBEsol and RPBE, on the faces, the cell without the guest is magnetic, and the guest can change its moments. ", "r²SCAN": -0.74, "PBEsol": -0.92, "RPBE": -1.12}, {"member": "Cl in place of Al", "note": "In r²SCAN, PBEsol and RPBE, on the faces, the cell without the guest is magnetic, and the guest can change its moments. ", "r²SCAN": -2.13, "PBEsol": -1.96, "RPBE": -2.35}, {"member": "Ti in place of Al", "note": "In r²SCAN, PBEsol and RPBE, on the faces, the cell without the guest is magnetic, and the guest can change its moments. ", "r²SCAN": 2.37, "PBEsol": 2.3, "RPBE": 1.86}, {"member": "Mn in place of Al", "r²SCAN": 1.94, "PBEsol": 1.84, "RPBE": 1.38}, {"member": "Co in place of Al", "r²SCAN": 1.89, "PBEsol": 1.6, "RPBE": 1.16}, {"member": "Ni in place of Al", "note": "In r²SCAN, PBEsol and RPBE, on the faces, the cell without the guest is magnetic, and the guest can change its moments. ", "r²SCAN": 2.04, "PBEsol": 2.03, "RPBE": 1.55}, {"member": "Cu in place of Al", "note": "In r²SCAN, PBEsol and RPBE, on the faces, the cell without the guest is magnetic, and the guest can change its moments. ", "r²SCAN": 2.11, "PBEsol": 1.9, "RPBE": 1.38}, {"member": "Ru in place of Al", "note": "In r²SCAN, PBEsol and RPBE, on the faces, the cell without the guest is magnetic, and the guest can change its moments. ", "r²SCAN": 1.45, "PBEsol": 1.54, "RPBE": 0.87}], "agreement": {"margin": 0.05, "PBEsol against r²SCAN": {"on_each_member's_sign": {"agree": 10, "disagree": 0}, "on_each_pair's_order": {"agree": 42, "disagree": 2, "too_close_to_tell": 1}, "mean_difference": -0.098, "mean_absolute_difference_as_percent_of_the_mean_size": 8.8, "mean_absolute_difference_in_changes_between_members_as_percent_of_their_mean_size": 11.2}, "RPBE against r²SCAN": {"on_each_member's_sign": {"agree": 9, "disagree": 1}, "on_each_pair's_order": {"agree": 42, "disagree": 1, "too_close_to_tell": 2}, "mean_difference": -0.556, "mean_absolute_difference_as_percent_of_the_mean_size": 32.7, "mean_absolute_difference_in_changes_between_members_as_percent_of_their_mean_size": 12.4}}}]}